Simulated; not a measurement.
{"formula": "YO(OH)", "space_group": "P2_1/m", "property": "vacancy", "of": {"defect": "O vacancy", "site": ["O", "2e", 0.7497, 0.25, 0.9381], "charge": 0}, "method": {"name": "r²SCAN supercell, relaxed in a fixed cell", "program": "dft", "known_error": "In 25 pure metals the vacancy's energy was 0.3 eV from the measured one on average and up to 1.1 eV off, and O's in twelve oxides 0.8 eV and up to 1.9; no alloy or metallic compound was checked, and of magnetic compounds only two oxides, whose O vacancies were 0.3 and 0.9 eV too high."}, "notes": ["It is in a supercell of 96 atoms that repeats every 11.1 Å.", "In the compound the chemical potential of O is at most its element's, and wherever it is lower, the vacancy costs less by as much.", "Only the neutral defect was calculated, though in a crystal with a gap a charged one may cost less.", "An element's sites are numbered in the order in which the structure lists them.", "The remaining notes are on the crystal's structure and ground state.", "The gap in r²SCAN is typically 20 to 30% too narrow, by our tests."], "caution": "The crystal's structure or ground state is in some doubt; see the notes after the results.", "structure": {"cell": {"a": 4.302, "b": 3.639, "c": 5.965, "beta": 108.96}, "sites": [["Y", "2e", 0.1681, 0.25, 0.3111], ["O", "2e", 0.734, 0.25, 0.4493], ["O", "2e", 0.7497, 0.25, 0.9381], ["H", "2e", 0.5198, 0.25, 0.9219]], "relaxed_in": "r²SCAN", "starting_structure": "a calculated one from the Materials Project"}, "values": {"formation_energy_with_its_atom_put_in_its_element_eV": 4.14, "the_same_with_no_atom_moved_eV": 5.54, "element_as": "O₂ molecules", "change_of_net_moment_muB": 0.0}, "ground_state": {"method": "r²SCAN", "program": "dft", "energy_above_hull_meV_per_atom": 0, "magnetic_order": "none"}, "notes_on_the_results": {"notes": ["Of the sites that DFT relaxed, the cheapest is O2.", "Relaxing moves the nearest atom, H, by 0.92 Å inwards. The distances that shorten by 0.4 Å or more, to under 3.6 Å, are 1 H–Y from 2.99 to 2.36 Å, 2 H–O from 3.49 to 2.70 Å, 1 H–H from 3.64 to 3.00 Å and 3 H–H from 4.32 to 3.41 Å.", "The crystal's gap in r²SCAN is 4.78 eV, and the vacancy leaves no level deep in it, and no free electrons or holes. Its filled levels lie in the valence band or near it, so any electrons that it frees lie that low, which doesn't rule out a deep donor.", "A learned potential (PET-OMat) finds the crystal itself ready to distort, which may be its own error, so DFT started from the undistorted crystal. Other minima weren't looked for, and one may be lower. Also relaxed: O1, 2.92 eV higher (its largest move is H's 0.28 Å and its highest filled level lies about 3.2 eV above the valence band).", "The remaining notes are on the crystal's structure and ground state.", "Learned potentials relaxed some other structures of this formula and put them higher, and DFT didn't calculate them, so one may still be lower."]}, "run_times": {"this_property": ["The learned potential PET-OMat, relaxations of a supercell with a vacancy (95 atoms, 2 defect positions): 1.8 min on 16 vCPUs (Intel Xeon).", "r²SCAN relaxation in a fixed cell, 3 runs (8 k-points): from 26 s (96 atoms, 6 steps) to 39 s (95 atoms, 9 steps) on 16 vCPUs (AMD EPYC), summing to 99 s.", "r²SCAN single point, 6 runs (95 atoms): from 17 s (8 k-points) to 47 s (8 k-points, spin-polarised) on 16 vCPUs (AMD EPYC), summing to 3.2 min.", "r²SCAN single point, 2 runs (8 atoms): 6 s (192 k-points) and 8 s (96 k-points) on 4 vCPUs (AMD EPYC).", "Together these used 1.8 vCPU-hours.", "Its runs, timed or not, include those on the perfect crystal, but not any shared ones behind its element's energy."]}}